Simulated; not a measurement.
{"formula": "Ba3AgZn", "space_group": "C2/m", "property": "relaxed structure and formation energy", "method": {"name": "r²SCAN", "program": "dft", "known_error": "On alloys and other crystals with few anions or none in our tests, it missed measured formation enthalpies by 0.05 eV per atom and volumes by 1.5% on average. Its competing phases and elements may have used any of our builds. Put on one zero, their energies agreed within 0.13 meV per atom in nine of ten, but about one magnetic run in fifty ended in another state."}, "notes": ["The hull is built from a list of measured and predicted phases of these elements, in the same method. Most of those were relaxed by a learned potential and then loosely by DFT, which in a few left the potential's cell as it was.", "In our tests the cohesive energies of 22 transition metals missed by 0.4 eV per atom on average, and a compound carries its elements' errors in proportion.", "The states at the Fermi level are averaged over about 0.1 eV.", "A label such as Ba1 counts that element's sites, in the structure's order.", "The formation energy is relative to bcc Ba, fcc Ag and hcp Zn.", "Our list of phases has no other structure of this formula, so none was compared.", "r²SCAN can give a metal moments that are too large, or that the real one lacks, and can choose the wrong order."], "caution": "Some of these results are doubtful; see the notes after them.", "structure": {"cell": {"a": 19.394, "b": 4.532, "c": 10.204, "beta": 100.42}, "sites": [["Ba", "4i", 0.0599, 0, 0.3413], ["Ba", "4i", 0.2182, 0, 0.6942], ["Ba", "4i", 0.3998, 0, 0.0468], ["Ag", "4i", 0.4317, 0, 0.4036], ["Zn", "4i", 0.2307, 0, 0.0393]], "relaxed_in": "r²SCAN", "before_relaxation": {"source": "a calculated one from the Alexandria database", "space_group": "C2/m", "cell": {"a": 19.337, "b": 4.543, "c": 9.976, "beta": 97.66}, "sites": [["Ba", "4i", 0.0595, 0, 0.3331], ["Ba", "4i", 0.2202, 0, 0.69], ["Ba", "4i", 0.3997, 0, 0.0497], ["Ag", "4i", 0.4284, 0, 0.4069], ["Zn", "4i", 0.2262, 0, 0.0461]]}}, "values": {"formation_energy_eV_per_atom": -0.153, "energy_above_hull_meV_per_atom": 43, "cohesive_energy_eV_per_atom": 2.24, "band_gap_eV": 0.0, "states_at_fermi_level_per_eV_per_atom": 0.87, "unenhanced_sommerfeld_coefficient_mJ_per_K2_per_mol_of_atoms": 2.05, "density_g_per_cm3": 4.41, "volume_Å3_per_atom": 44.1, "magnetic_order": "ferrimagnetic", "kind_of_order_is_decided_in_this_method": false, "net_moment_μB_per_formula_unit": 0.09, "dimensions_of_bonding": 3, "is_polar": false, "nearest_neighbours_Å": {"Zn–Zn": 2.56, "Ag–Ag": 3.0, "Ba–Zn": 3.27, "Ba–Ag": 3.43}, "neighbours": {"Ba1": "4 Ag (2 at 3.43 and 2 at 3.51 Å) and 2 Ba at 4.29 and 4.31 Å", "Ba2": "3 Zn (1 at 3.49 and 2 at 3.54 Å), 2 Ag at 3.68 Å and 1 Ba at 4.29 Å", "Ba3": "3 Zn (1 at 3.27 and 2 at 3.39 Å), 1 Ag at 3.58 Å and 1 Ba at 4.16 Å", "Ag": "1 Ag at 3.00 Å and 7 Ba at 3.43 to 3.68 Å", "Zn": "2 Zn at 2.56 Å (125° apart) and 6 Ba at 3.27 to 3.54 Å"}, "lowest_mixture_of_other_formulas": [{"formula": "Ba2Zn", "space_group": "I4/mmm", "share_of_atoms": 0.6, "formation_energy_eV_per_atom": -0.149, "structure_is_from": "the Materials Project"}, {"formula": "BaAg", "space_group": "Pnma", "share_of_atoms": 0.4, "formation_energy_eV_per_atom": -0.267, "structure_is_from": "the Materials Project"}], "energy_above_that_mixture_meV_per_atom": 43}, "notes_on_the_results": {"notes": ["DFT reaches this structure both by itself and after a learned potential has taken the relaxation's first steps. No distortion of lower symmetry was looked for, except any that an order of spins or orbitals brings, so the crystal may be unstable against one.", "The magnetic order is undecided, since a rougher run with opposed spins, which are slight within the atomic spheres, ended near or below parallel spins and wasn't followed up.", "In its magnetic order, a distortion shifts atoms by up to 0.01 Å, which is averaged out in the structure that is given."]}, "run_times": {"relaxation_and_ground_state": ["The learned potential PET-MAD, first guess at the structure, which DFT may not use (10 atoms): 10 s on 4 vCPUs (AMD EPYC).", "r²SCAN single point, 3 runs (10 atoms): from 21 s (96 k-points, light settings) to 41 s (25 k-points, spin-polarised) on 4 vCPUs (AMD EPYC), summing to 97 s.", "r²SCAN single point, 8 runs (spin-polarised, light settings): from 19 s (10 atoms, 96 k-points) to 3.0 min (20 atoms, 60 k-points) on 16 vCPUs (AMD EPYC), summing to 7.3 min.", "r²SCAN relaxation, 7 runs (10 atoms): from 19 s (108 k-points, 5 steps) to 1.9 min (240 k-points, spin-polarised, 4 steps) on 16 vCPUs (AMD EPYC), summing to 7.4 min.", "r²SCAN single point with band energies (10 atoms, 240 k-points, bands at 168 k-points, spin-polarised): 2.5 min on 16 vCPUs (AMD EPYC).", "Together these used 4.7 vCPU-hours."]}}